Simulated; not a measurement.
{"formula": "Rb2Tm2ZrS6", "space_group": "C2/m", "property": "refractive index and optical absorption", "method": {"name": "r²SCAN+rVV10 by independent particles, moved to HSE06's gap, without excitons, local fields, phonons or spin–orbit coupling", "program": "our DFT code", "known_error": "We have no test with 4f electrons held in the core, and in our tests on 54 other crystals with direct gaps over 1.2 eV, it missed the refractive index measured below the gap by 3% on average."}, "notes": ["The 4f electrons of Tm are held in the core, so every transition from or to them is missing, and the real crystal can absorb light below these onsets.", "The onsets share the error of HSE06's gap. In our tests on six semiconductors with 4f electrons in the core, HSE06's gap was narrower than the measured one, mostly an edge of absorption, by 0.35 eV on average and by up to 0.6.", "Coordinates of k are in the reciprocal axes of the conventional cell.", "The remaining notes are on the crystal's structure and ground state.", "Tm is calculated as trivalent, with its 4f electrons held in the core, so their moment and levels are left out. Its PAW file is pslibrary's, regenerated with an added f projector that was set by agreement with VASP.", "Tm's empty 4f level may really lie below the conduction band, and narrow the gap.", "The gap in r²SCAN+rVV10 is usually too narrow, unless a real 4f level lies inside it."], "structure": {"cell": {"a": 6.7, "b": 11.555, "c": 8.081, "beta": 106.39}, "sites": [["Rb", "4g", 0, 0.1694, 0], ["Tm", "4h", 0, 0.3334, 0.5], ["Zr", "2c", 0, 0, 0.5], ["S", "4i", 0.2575, 0, 0.3139], ["S", "8j", 0.2248, 0.1605, 0.6868]], "relaxed_in": "r²SCAN+rVV10", "starting_structure": "a calculated one from the Alexandria database"}, "values": {"refractive_index_at_long_wavelengths": 2.23, "electronic_permittivity": 4.98, "refractive_index_at_589_nm": 2.37, "refractive_index_at_589_nm_by_polarisation": {"perpendicular to the ab plane": 2.22, "along a": 2.44, "along b": 2.44}, "birefringence_at_long_wavelengths": 0.161, "birefringence_at_589_nm": 0.221, "abbe_number": 11, "onset_of_direct_absorption_at_1_per_μm_eV": 3.41, "onset_above_band_gap_eV": 0.64, "onset_of_direct_absorption_at_10_per_μm_eV": 3.57, "direct_absorption_at_589_nm_per_μm": 0, "efficiency_of_an_ideal_solar_cell_0.5_μm_thick_by_direct_absorption_percent": 1.4}, "ground_state": {"method": "r²SCAN+rVV10", "program": "our DFT code", "energy_above_hull_meV_per_atom": 0, "magnetic_order_without_4f_moments": "none"}, "notes_on_the_results": {"notes": ["Every transition is moved up by 0.62 eV, which makes the least direct gap 3.17 eV, as in HSE06. The band gap in HSE06 is 2.77 eV, and without phonons nothing is absorbed between the two.", "The transition across r²SCAN+rVV10's least direct gap, at the zone-boundary point k = (0, 1, 0), is forbidden or nearly so: its Kane energy 2|p|²/m is under 0.01 eV. The first transition at that point whose mean Kane energy is 1 eV or more lies 0.46 eV higher.", "Some polarisation reaches 1 per μm at 3.39 eV, and at 3.52 eV all of them do, a spread of 0.14 eV. The first polarisation lies along a and the last perpendicular to the ab plane, 90° apart.", "Up to 10 eV, the mean ε₂, smoothed by 0.1 eV, has peaks of 9.2 at 3.9 eV, 4.4 at 5.3 eV and 6.6 at 7.2 eV.", "Sunlight (AM1.5G) offers 3.4 mA/cm² above the band gap of 2.77 eV, of which a film 500 nm thick on a mirror, with no reflection at its front, absorbs 0.6 by direct transitions. With only the radiative loss of a perfect absorber with that gap, a film's efficiency would be 1.4%. With so indirect a gap a real film also absorbs with a phonon's help, as silicon does, and could be far more efficient."]}, "run_times": {"this_property": ["Our DFT code, HSE06 single point with band energies (11 atoms, 36 k-points, bands at 3 k-points): 1.8 min on 16 vCPUs (Intel Xeon).", "Our DFT code, r²SCAN+rVV10 single point with independent-particle optics (11 atoms, 63 k-points, 113 bands, k·p interpolation between the k-points): 1.8 min on 4 vCPUs (Intel Xeon).", "Our DFT code, r²SCAN+rVV10 single point with independent-particle optics (11 atoms, 63 k-points, 1 k-point for the optics, 39 empty bands): 48 s on 4 vCPUs (Intel Xeon).", "Together these used 39 vCPU-minutes."]}}